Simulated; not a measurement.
{"formula": "Mg3Co2O7", "space_group": "Cmc2_1", "property": "relaxed structure and formation energy", "method": {"name": "r²SCAN+U (U = 2.3 eV on Co)", "program": "dft", "known_error": "On oxides and halides with a U in our tests, it missed measured formation enthalpies by 0.03 eV per atom and volumes by 1% on average. Its competing phases and elements may have used any of our builds. Put on one zero, their energies agreed within 0.13 meV per atom in nine of ten, but about one magnetic run in fifty ended in another state."}, "notes": ["The hull is built from a list of measured and predicted phases of these elements, in the same method. Most of those were relaxed by a learned potential and then loosely by DFT, which in a few left the potential's cell as it was.", "The energies of the metals with a U, and of O₂, F₂ and Cl₂, each have a shift that is fitted to measured formation enthalpies.", "A label such as Mg1 counts that element's sites, in the structure's order.", "The formation energy is relative to hcp Mg, Co's fitted energy and O₂'s fitted energy.", "Our list of phases has no other structure of this formula, so none was compared.", "The relaxed crystal is itself among the listed phases, one from the Materials Project.", "In our tests on oxides, the gap in r²SCAN with a U missed measured ones by 0.5 eV on average, and was about as often too wide as too narrow.", "r²SCAN+U can choose the wrong magnetic order, or give one to a crystal that really has none."], "caution": "Some of these results are doubtful; see the notes after them.", "values": {"formation_energy_eV_per_atom": -1.917, "energy_above_hull_meV_per_atom": 137, "band_gap_eV": 0.65, "gap_is_direct": false, "least_direct_gap_eV": 0.75, "density_g_per_cm3": 4.57, "volume_Å3_per_atom": 9.16, "magnetic_order": "ferromagnetic", "kind_of_order_is_decided_in_this_method": false, "net_moment_μB_per_formula_unit": 2.0, "dimensions_of_bonding": 3, "is_polar": true, "nearest_neighbours_Å": {"Co–O": 1.84, "Mg–O": 1.99}, "neighbours": {"Mg1": "8 O (6 at 2.03 to 2.30 and 2 at 2.61 Å) [1 more O at 3.07 Å]", "Mg2": "6 O at 1.99 to 2.26 Å [MgO₆ octahedron, uneven bonds, angles 74 to 113°]", "Co": "6 O at 1.84 to 1.93 Å [CoO₆ octahedron, angles 85 to 94°]", "O1": "2 Co at 1.90 Å and 2 Mg at 2.03 and 2.07 Å", "O2": "2 Co at 1.86 and 1.93 Å and 3 Mg (1 at 2.05, 1 at 2.26 and 1 at 2.30 Å)", "O3": "2 Co at 1.89 and 1.91 Å and 3 Mg (1 at 2.03, 1 at 2.16 and 1 at 2.61 Å)", "O4": "1 Co at 1.84 Å and 3 Mg (1 at 1.99, 1 at 2.00 and 1 at 2.04 Å)"}, "shortest_distances_of_other_pairs_Å": {"Mg–Co": 2.67, "Mg–Mg": 3.17, "Co–Co": 3.53}, "lowest_mixture_of_other_formulas": [{"formula": "MgCo2O4", "space_group": "Fd-3m", "share_of_atoms": 0.477, "formation_energy_eV_per_atom": -1.78, "structure_is_from": "the Materials Project"}, {"formula": "Mg6CoO8", "space_group": "Fm-3m", "share_of_atoms": 0.455, "formation_energy_eV_per_atom": -2.65, "structure_is_by_analogy": true}, {"formula": "O2", "share_of_atoms": 0.068}], "energy_above_that_mixture_meV_per_atom": 137}, "structure": {"cell": {"a": 17.242, "b": 4.915, "c": 5.189}, "sites": [["Mg", "4a", 0, 0.228, 0], ["Mg", "8b", 0.192, 0.2446, 0.1552], ["Co", "8b", 0.1022, 0.2508, 0.5742], ["O", "4a", 0, 0.3818, 0.6287], ["O", "8b", 0.076, 0.0601, 0.2602], ["O", "8b", 0.1331, 0.4447, 0.8756], ["O", "8b", 0.2031, 0.1366, 0.5321]], "relaxed_in": "r²SCAN+U (U = 2.3 eV on Co)", "before_relaxation": {"source": "a calculated one from the Materials Project", "space_group": "Cc", "cell": {"a": 17.448, "b": 5.014, "c": 5.325, "beta": 90.35}, "sites": [["Mg", "4a", 0, 0.2303, 0], ["Mg", "4a", 0.1881, 0.2445, 0.8426], ["Mg", "4a", 0.3034, 0.2609, 0.3392], ["Co", "4a", 0.0995, 0.2518, 0.422], ["Co", "4a", 0.3945, 0.2459, 0.9213], ["O", "4a", 0.0712, 0.0585, 0.7285], ["O", "4a", 0.1316, 0.4457, 0.1261], ["O", "4a", 0.1995, 0.1328, 0.4668], ["O", "4a", 0.2913, 0.3669, 0.9698], ["O", "4a", 0.3656, 0.0433, 0.6023], ["O", "4a", 0.4189, 0.4496, 0.269], ["O", "4a", 0.4994, 0.1141, 0.8673]]}}, "notes_on_the_results": {"notes": ["DFT reaches this structure both by itself and after a learned potential has taken the relaxation's first steps. No distortion of lower symmetry was looked for, except any that an order of spins or orbitals brings, so the crystal may be unstable against one.", "The crystal's relaxation began in space group Cc with 24 atoms in the primitive cell, and ended within 0.03 Å of the higher symmetry of space group Cmc2_1.", "Through its 8 O, Mg1 shares faces with 2 Co, edges with 4 Mg and 4 Co, and corners with 6 Mg and 2 Co. Through its 6 O, Mg2 shares a face with 1 Co, edges with 1 Mg and 2 Co, and corners with 10 Mg (Mg–O–Mg 105 to 152°) and 2 Co. Through its 6 O, Co shares faces with 2 Mg, edges with 4 Mg, and corners with 3 Mg and 5 Co (Co–O–Co 136 to 141°).", "The magnetic order is undecided, since the lowest states are too close to rank with confidence.", "Occupations of the d shells' natural orbitals, out of 1 for each spin, with U = 2.3 eV on Co: Co, majority 1.00, 0.99 × 2, 0.58, 0.53 and minority 0.99 × 2, 0.49, 0.33, 0.21.", "The electrons with a U may settle in several states, and this is the lowest that a search found in this cell.", "The band gap runs from the top of the valence bands at a point near k = (0.83, 0.17, 0) in the minority spin to the bottom of the conduction bands at the zone-boundary point k = (1, 0, 0) in the other. At their nearest, the two edges' k-points lie 0.22 Å⁻¹ apart. The least direct gap within one spin lies at the zone-boundary point k = (1, 0, 0). Here k is in the reciprocal axes of the conventional cell."]}, "run_times": {"relaxation_and_ground_state": ["The learned potential PET-OMat, first guess at the structure, which DFT may not use (24 atoms): 10 s on 4 vCPUs (AMD EPYC).", "r²SCAN+U single point, 24 runs (24 atoms): from 12 s (25 k-points, spin-polarised, light settings) to 91 s (48 k-points, spin-polarised) on 4 vCPUs (AMD EPYC), summing to 19 min.", "r²SCAN+U single point, 71 runs (spin-polarised): from 13 s (24 atoms, 96 k-points, light settings) to 2.3 min (48 atoms, 96 k-points) on 16 vCPUs (AMD EPYC), summing to 56 min.", "r²SCAN+U search for the lowest filling of the orbitals, 7 runs (24 atoms, 15 k-points, spin-polarised, light settings): 41 s to 22 min each on 4 vCPUs (AMD EPYC), summing to 79 min.", "r²SCAN+U relaxation, 17 runs (spin-polarised): from 33 s (24 atoms, 48 k-points, 9 steps) to 5.5 min (24 atoms, 400 k-points, 10 steps) on 16 vCPUs (AMD EPYC), summing to 44 min.", "r²SCAN+U single point with band energies, 2 runs (24 atoms, 192 k-points, spin-polarised): 33 s (bands at 13 k-points) and 81 s (bands at 165 k-points) on 16 vCPUs (AMD EPYC).", "Together these used 34 vCPU-hours."]}}